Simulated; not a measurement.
{"property": "binding energies and charge levels of a defect pair", "host": "silicon", "formula": "Si", "space_group": "Fd-3m", "defect": "C on a site of Si next to Pt on a site of Si", "symbol": "C_Si–Pt_Si", "method": "The defects' values and the gaps are calculated by DFT, and not measured. The main ones are the hybrid HSE06's, with r²SCAN's beside them where those were obtained. The program is the DFT code, a plane-wave PAW code, at 420 eV, with one mean-value k-point in each supercell. In every functional the cell is held at r²SCAN's lattice, and the host's sites and the distances between them are r²SCAN's. At each charge r²SCAN relaxed many starts in the small cell (sites, bonds made or broken, spins and random moves), and the best of those in the main cell. HSE06 then relaxed the best few at the charges that might be stable, with further starts where a carrier might settle on one atom. In the main cell the lowest states' energies add r²SCAN's change from that k-point to a 2×2×2 mesh. Charged cells have Kumagai and Oba's correction (Phys. Rev. B 89, 195205), by our own code, with the static permittivity. Band edges are the perfect crystal's in the same functional, a hybrid's from a coarse mesh plus r²SCAN's change to a fine one, and they aren't shifted to the measured gap. As a check of the size, r²SCAN's lowest structures were relaxed again in the large cell. There is no spin–orbit coupling, dispersion term or vibrational energy. Each run's spin is collinear and fixed. Open shells with no net spin were tried only on dangling bonds in a covalent crystal, or where some moments had turned over by themselves. Holes on separate anions were mostly tried only with parallel spins, so their net spin is undecided.", "known_error": "Against 60 measured levels of pairs, most of them in Si and none a deep one in an oxide, this method's HSE06 missed by 0.09 eV on average and by at most 0.42, so close levels or spins may be in the wrong order, and 14 of the 60 came out metastable or at or beyond a band's edge. Against 18 measured binding energies HSE06 missed by 0.21 eV on average and by at most 0.74, nearly always binding too strongly. Other functionals' values weren't checked against measurements. Levels in wide-gap oxides and nitrides are probably less sure, since they move with the share of exact exchange. The large cell moved about 95% of r²SCAN's levels and bindings by 0.09 eV or less, though it tends to move a layered host's further. Searching 61 defects again, with three times the random moves, found a lower state in HSE06 for 5 of them, by 0.2 to 0.5 eV, and at 7 of 183 stable charges.", "definitions": "The two parts are nearest neighbours of their kinds of site, and an interstitial lies beside its partner or on an atom beside it. A binding energy is the separate parts' energy less the pair's, so it's positive where they attract. At a fixed charge the parts share it in the cheapest way that their counted states allow, which may leave a hole (h⁺) or an electron (e⁻) to the crystal. At a given Fermi level each has its own stable charge, and electrons come and go at that level. A neutral defect is the lowest of its neutral state and its charged ones with their carriers given to the crystal, at the band's edge or self-trapped. Each charge has the lowest sites, shape and spin that were found for it, so a level may join states on unlike sites. Levels are thermodynamic. Stable charges, structures and unlabelled values are HSE06's. A level at or just beyond an edge is of a localised state, and may lie inside the real gap, above all where HSE06's is too narrow. Another functional's values are for the same charges, from its own valence band, and may lie outside its own gap. They're left out where no such state was obtained in it, or its lowest isn't counted. A state isn't counted if a carrier has over 30% of its weight spread on the far half of the atoms, so shallow, hydrogen-like levels are missing, and such a donor or acceptor shows as charged across the gap. Nor is one in which the host breaks down at an extreme charge, by joining its anions with more holes than the parts bring or by further atoms leaving their sites, though most that have a milder charge's shape do count, as do most pairs with v_O at +2. Such states weren't searched in full. A state's energy is its cell's less the perfect cell's, with its electrons exchanged at the valence band's top and no reservoir for its atoms. Its nearest atoms are in Å from its middle. An atom's moment is the spin in its share of the cell, which can be a neighbour's dangling bond's. A small v is a vacancy.", "notes_with_values_in_HSE06_unless_they_name_another_method": ["Some of these results are doubtful; see the notes after them."], "band_gap_eV": {"HSE06": 1.14, "r2SCAN": 0.77}, "binding_energies": {"at_fixed_charge": [{"reaction": "C_Si(0) + Pt_Si(0) → C_Si–Pt_Si(0)", "binding_eV": {"HSE06": 0.7, "r2SCAN": 0.61, "r2SCAN_in_the_large_cell": 0.56}}, {"reaction": "C_Si(0) + Pt_Si(-1) → C_Si–Pt_Si(-1)", "binding_eV": {"HSE06": 0.59, "r2SCAN": 0.52, "r2SCAN_in_the_large_cell": 0.53}}], "by_fermi_level_in_HSE06": [{"fermi_level": "the valence band's top", "reaction": "C_Si(0) + Pt_Si(+2) + 2 e⁻ → C_Si–Pt_Si(0)", "binding_eV": {"HSE06": 0.27}}, {"fermi_level": "mid-gap", "reaction": "C_Si(0) + Pt_Si(0) → C_Si–Pt_Si(0)", "binding_eV": {"HSE06": 0.7}}, {"fermi_level": "the conduction band's bottom", "reaction": "C_Si(0) + Pt_Si(-1) → C_Si–Pt_Si(-1)", "binding_eV": {"HSE06": 0.59}}], "between_neutral_defects_in_HSE06": {"binding_eV": {"HSE06": 0.7}, "with_their_carriers_in_the_crystal": []}}, "stable_charges_in_HSE06": [0, -1], "charge_transition_levels": [{"transition": "(0/-1)", "above_valence_band_eV": {"HSE06": 0.95, "r2SCAN": 0.72, "r2SCAN_in_the_large_cell": 0.7}, "below_conduction_band_in_HSE06_eV": 0.19}], "parts_alone": {"C_Si": {"stable_charges_in_HSE06": [0], "charge_transition_levels": []}, "Pt_Si": {"stable_charges_in_HSE06": [2, 1, 0, -1], "charge_transition_levels": [{"transition": "(+2/+1)", "above_valence_band_eV": {"HSE06": 0.05, "r2SCAN": -0.06, "r2SCAN_in_the_large_cell": -0.04}, "below_conduction_band_in_HSE06_eV": 1.09}, {"transition": "(+1/0)", "above_valence_band_eV": {"HSE06": 0.38, "r2SCAN": 0.27, "r2SCAN_in_the_large_cell": 0.26}, "below_conduction_band_in_HSE06_eV": 0.76}, {"transition": "(0/-1)", "above_valence_band_eV": {"HSE06": 0.84, "r2SCAN": 0.63, "r2SCAN_in_the_large_cell": 0.67}, "below_conduction_band_in_HSE06_eV": 0.3}]}}, "states": [{"method": "HSE06, with r²SCAN's change to the finer mesh in its energy", "charge": 0, "stable_for_fermi_levels_eV": [0.0, 0.95], "net_spin_μB": 0, "structure": "One C lies on a 4-fold site of Si, with 3 Si at 1.94 to 1.95 Å and 1 Pt at 2.16 Å. One Pt lies 0.47 Å from a 4-fold site of Si, with 1 C at 2.16 Å and 3 Si at 2.37 to 2.38 Å. Those two atoms are 2.16 Å apart.", "energy_eV": {"HSE06": -11502.028}, "of_which_Kumagai_Oba_correction_eV": 0, "nearest_atoms": ["C -0.61 0.63 -0.63", "Pt 0.61 -0.63 0.63", "Si 0.63 1.69 -1.69", "Si -1.67 1.68 0.62", "Si -1.67 -0.62 -1.68", "Si -0.27 -2.19 2.19", "Si 2.17 -2.18 -0.28", "Si 2.17 0.28 2.18"], "next_state_found": {"method": "HSE06", "higher_by_eV": {"HSE06": 0.63}, "net_spin_μB": 2, "structure": "One Pt lies 0.43 Å from a 4-fold site of Si, with 1 C at 2.21 Å and 3 Si at 2.36 to 2.40 Å. One C lies on a 4-fold site of Si, with 3 Si at 1.94 Å and 1 Pt at 2.21 Å. Those two atoms are 2.21 Å apart. Its largest moments, in μB, are 0.36 on Pt, 0.21 on Si and 0.19 on C."}}, {"method": "HSE06, with r²SCAN's change to the finer mesh in its energy", "charge": -1, "stable_for_fermi_levels_eV": [0.95, 1.14], "net_spin_μB": 1, "structure": "One C lies 0.30 Å from a 4-fold site of Si, with 3 Si at 1.93 Å and 1 Pt at 2.19 Å. One Pt lies 0.46 Å from a 4-fold site of Si, with 1 C at 2.19 Å and 3 Si at 2.34 to 2.40 Å. Those two atoms are 2.19 Å apart. Its largest moments, in μB, are 0.25 on Pt and 0.19 on Si.", "energy_eV": {"HSE06": -11501.076}, "of_which_Kumagai_Oba_correction_eV": 0.083, "nearest_atoms": ["C -0.65 -0.62 0.62", "Pt 0.65 0.62 -0.62", "Si -1.69 -1.65 -0.64", "Si -1.69 0.64 1.65", "Si 0.63 -1.64 1.64", "Si 2.22 -0.28 -2.12", "Si 2.22 2.12 0.28", "Si -0.35 2.16 -2.16"]}, {"method": "HSE06, with r²SCAN's change to the finer mesh in its energy", "charge": -2, "stable_for_fermi_levels_eV": null, "net_spin_μB": 2, "structure": "One Pt lies 0.47 Å from a 4-fold site of Si, with 1 C at 2.22 Å and 3 Si at 2.35 Å. One C lies 0.33 Å from a 4-fold site of Si, with 3 Si at 1.91 Å and 1 Pt at 2.22 Å. Those two atoms are 2.22 Å apart. Its largest moments, in μB, are 0.51 on Pt, 0.18 on Si, 0.18 on Si and 0.18 on Si.", "energy_eV": {"HSE06": -11499.762}, "of_which_Kumagai_Oba_correction_eV": 0.361}], "search": {"charges_tried": [-4, -3, -2, -1, 0, 1, 2, 3, 4], "r2SCAN_relaxations_in_the_small_cell": 388, "r2SCAN_relaxations_in_the_main_cell": 21, "HSE06_relaxations": 7}, "host_crystal": {"lattice": "relaxed in r²SCAN", "primitive_cell_Å": ["0.0000 2.7221 -2.7221", "-2.7221 -2.7221 0.0000", "0.0000 2.7221 2.7221"], "atoms_Å": ["Si -2.0415 0.6805 -2.0416", "Si -0.6805 2.0416 2.0416"], "static_permittivity_in_r2SCAN_xx_yy_zz": [11.7, 11.7, 11.7], "supercells": {"small": {"atoms": 64, "nearest_image_Å": 10.9}, "main": {"atoms": 216, "nearest_image_Å": 16.3, "matrix": [[-3, -6, -3], [-3, 0, 3], [-3, 0, -3]], "k_point": [0.23, -0.23, -0.25]}, "large": {"atoms": 512, "nearest_image_Å": 21.8}}}, "notes_on_the_results": {"notes_with_values_in_HSE06_unless_they_name_another_method": ["Pt_Si(0) has another spin within 0.1 eV, so its spin is undecided.", "Pt_Si(-1) has another spin within 0.1 eV, so its spin is undecided."]}, "run_times": ["search of many r²SCAN relaxations, four at a time, in the small cell, 12 runs (64 atoms): 245 to 1,046 s each on 16 vCPUs (AMD EPYC).", "r²SCAN relaxation, in the main cell, 25 runs: 70 to 447 s each on 8 vCPUs (AMD EPYC, Intel Xeon).", "HSE06 band edges, in the primitive cell (2 atoms): 7 s on 32 vCPUs (AMD EPYC).", "r²SCAN band edges, in the primitive cell, 2 runs (2 atoms): 6 to 14 s each on 32 vCPUs (AMD EPYC).", "HSE06 relaxation, in the main cell, 8 runs: 7 to 17 s each on one H100.", "r²SCAN single point, in the main cell on 2×2×2 k-points, 17 runs: 87 to 326 s each on 16 vCPUs (AMD EPYC, Intel Xeon).", "r²SCAN single point, in the main cell, 6 runs: 61 to 175 s each on 8 vCPUs (AMD EPYC).", "r²SCAN relaxation, in the large cell: 113 s on 32 vCPUs (AMD EPYC).", "r²SCAN relaxation, in the large cell, 5 runs: 10 to 19 s each on one H100."]}